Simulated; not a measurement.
{"formula": "CsTlSnO3", "space_group": "C2/c", "property": "refractive index and optical absorption", "method": {"name": "r²SCAN by independent particles, moved to HSE06's gap, without excitons, local fields, phonons or spin–orbit coupling", "program": "dft", "known_error": "In our tests on 54 crystals with direct gaps over 1.2 eV, it missed the refractive index measured below the gap by 3% on average, while Abbe numbers were about a quarter too high, and absorption near the edge was often only half the measured."}, "notes": ["If p, d or f levels of Tl form a band edge, spin–orbit coupling mixes them, which can brighten a weak or forbidden transition, though not one that parity forbids, and can shrink the spread between polarisations.", "The onsets share the error of HSE06's gap. In our tests on 31 oxides and halides of Zn, Cd, Ga, In, Ge, Sn or Sb, HSE06's gap was nearly always narrower than the measured one, by 0.55 eV on average.", "Coordinates of k are in the reciprocal axes of the conventional cell.", "The remaining notes are on the crystal's structure and ground state.", "The gap in r²SCAN is typically 20 to 30% too narrow, by our tests."], "caution": "Some of these results are doubtful; see the notes after them.", "structure": {"cell": {"a": 7.118, "b": 13.744, "c": 5.591, "beta": 103.61}, "sites": [["Cs", "4e", 0, 0.1009, 0.25], ["Tl", "4e", 0, 0.7075, 0.25], ["Sn", "4e", 0, 0.449, 0.25], ["O", "4e", 0, 0.3078, 0.25], ["O", "8f", 0.1703, 0.4583, 0.9864]], "relaxed_in": "r²SCAN", "starting_structure": "a calculated one from the Alexandria database"}, "values": {"refractive_index_at_long_wavelengths": 1.97, "electronic_permittivity": 3.89, "refractive_index_at_589_nm": 2.06, "refractive_index_at_589_nm_by_polarisation": {"perpendicular to the bc plane": 1.95, "along b": 2.07, "along c": 2.14}, "birefringence_at_long_wavelengths": 0.148, "birefringence_at_589_nm": 0.185, "abbe_number": 15, "onset_of_direct_absorption_at_1_per_μm_eV": 3.4, "onset_above_band_gap_eV": 0.26, "onset_of_direct_absorption_at_10_per_μm_eV": 4.03, "direct_absorption_at_589_nm_per_μm": 0, "efficiency_of_an_ideal_solar_cell_0.5_μm_thick_by_direct_absorption_percent": 1.6}, "ground_state": {"method": "r²SCAN", "program": "dft", "energy_above_hull_meV_per_atom": 99, "magnetic_order": "none"}, "notes_on_the_results": {"notes": ["Every transition is moved up by 0.69 eV, which makes the least direct gap 3.37 eV, as in HSE06. The band gap in HSE06 is 3.14 eV, and without phonons nothing is absorbed between the two.", "The transition across r²SCAN's least direct gap, at a point near k = (0.49, 0, −0.51), is weak: its Kane energy 2|p|²/m is 0.01 eV, as a mean over polarisations. The first transition at that point whose mean Kane energy is 1 eV or more lies 0.13 eV higher.", "Some polarisation reaches 1 per μm at 3.39 eV, and at 4.01 eV all of them do, a spread of 0.63 eV. The first polarisation lies at 37° from c and the last along b, 90° apart.", "Up to 10 eV, the mean ε₂, smoothed by 0.1 eV, has peaks of 4.1 at 5.3 eV, 3.1 at 8.3 eV and 2.9 at 9.7 eV.", "Sunlight (AM1.5G) offers 1.2 mA/cm² above the band gap of 3.14 eV, of which a film 500 nm thick on a mirror, with no reflection at its front, absorbs 0.6 by direct transitions. With only the radiative loss of a perfect absorber with that gap, a film's efficiency would be 1.6%.", "Spin–orbit coupling, which is left out, narrows the least direct gap by 0.23 eV, and may move the onsets by as much."]}, "run_times": {"this_property": ["HSE06 single point with band energies (12 atoms, 45 k-points, bands at 6 k-points): 24 s on 16 vCPUs (Intel Xeon).", "r²SCAN single point with independent-particle optics (12 atoms, 60 k-points, 105 bands, k·p interpolation between the k-points): 39 s on 4 vCPUs (Intel Xeon).", "r²SCAN single point with independent-particle optics (12 atoms, 60 k-points, 1 k-point for the optics, 24 empty bands): 17 s on 4 vCPUs (Intel Xeon).", "Together these used 10 vCPU-minutes."]}}